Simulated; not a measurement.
{"film": "amorphous Ga–Zn oxide (Ga:Zn = 2:1)", "defect": "one added H", "method": "Plane-wave PAW DFT in VASP 6.6.1, with the potentials In_d, Ga_d_GW, Zn, O and H, at 450 eV, in a periodic amorphous cell of about 72 metal atoms, made self-consistent at the one k-point (¼, ¼, ¼). Each run begins with a rough one in PBEsol, which in a charged cell gives a BRMIX warning, as it starts from neutral atoms. Every run is a single point at a structure that r²SCAN relaxed in our DFT code, in a cell that a learned potential had quenched. A defect's structure is a minimum from a search about one site. It needn't be the lowest there, nor its charge the stable one. The cell has one defect for about 100 O, and a uniform background cancels any charge. Its O are matched to the perfect film's by the least movement, which also names any vacant site, and a distance from the defect is from the nearest of that site and its H. The O K edge is the absorption of X-rays by one O's 1s electron, in the dipole approximation, as the mean of three polarisations. The cell is made self-consistent, without spin, with a whole 1s electron or half of one taken from that O and from the cell, in the meta-GGA r²SCAN or LAK. With that density held, the empty levels are found at four special k-points. A line's energy is its level, plus the cost in total energy of the whole hole in the same functional, plus one constant for each method, which puts crystalline ZnO's highest peak at 537.6 eV, the median of seven published spectra, which span 1.1 eV. Lines are Gaussians, 1 eV wide at half height, and there are no vibrations or excitations of a second electron. Everything is for 528 to 548 eV. The edge is where the cross-section first reaches 0.25 Mb, the mean energy is weighted by it, and a peak is a maximum that stands out by 3% of the highest. An initial-state shift is the depth of r²SCAN's 1s level with no hole, less the mean in the perfect cell. For that, the levels of the half of the atoms that lie furthest from the defect are aligned with the perfect cell's. The O is the hydroxyl's, or at a vacancy the one within 4 Å whose level the vacancy changes most, up or down. It's compared with the O at the same site of the perfect film. A film's spectrum would be the mean over all its O. The initial-state shifts aren't corrected for the charged defect's periodic images or background. In, Ga and Zn count as bonded to O within 2.65, 2.35 and 2.5 Å, and to H within 2.45, 2.2 and 2.25, and H to O within 1.3.", "film's_making": "The film is modelled by 8 cubic, periodic and stoichiometric cells of 168 atoms, with no surface and no hydrogen of their own. A learned potential cooled each from a melt, at 10 K/ps from 1,900 to 700 K, at no pressure. r²SCAN relaxed the cells to zero pressure, though a cube keeps a shear stress of about 1 GPa, and aged them: it put a vacancy (neutral, and +2) or a proton at each O, or a hydride beside each metal atom, relaxed, undid that and relaxed again, and kept any form that was over 0.04 eV lower with no O–O or metal–metal bond. A wider search can still find lower ones. A sputtered or ALD film isn't made so, and its structure may differ.", "known_errors": "At three sites in r²SCAN with a whole hole, a 3×3×3 mesh in place of the four k-points changed the cross-section by 1% on average, and moved the edge and peaks by at most 0.1 eV, though a faint peak can come or go. No larger cell was tried, and no second code has repeated a spectrum.", "lab_check": "Six measured peaks of crystalline β-Ga₂O₃, In₂O₃ and Mg(OH)₂ were compared with our nearest ones. On the scale that we had fixed beforehand, from the highest peaks of ZnO and MgO, r²SCAN's with a whole hole were 1.0 eV off on average, or 30% of the peaks' spacing, which misses our bar of 15%. That matched different peaks of MgO, so after seeing the spectra we set the scale here on ZnO alone. On it the miss is 0.5 eV (15%) with a whole hole in either functional, which is no fresh test. Half a hole does as well on the oxides, but gives no separate first peak in the hydroxide. The heights weren't checked, and we found no measured spectrum of a film like these or of a defect.", "series": "O K edges: added H atoms in amorphous Ga–Zn oxide (Ga:Zn = 2:1)", "cell": {"name": "cell 3, site 93", "atoms_with_no_defect": "Ga48 Zn24 O96", "side_Å": 12.69, "film's_density_g/cm³": 5.08}, "charge": "+1", "hydrogen_is": "a hydroxyl", "atoms_within_4_Å_of_the_defect_or_described_below,_by_their_numbers_in_this_cell,_xyz_in_Å": "H 168: 0.00 0.00 0.00; O 105: 0.67 0.32 -0.63; O 118: 0.33 -0.09 2.09; O 142: -1.81 -1.09 0.24; Zn 71: 1.76 1.34 0.83; Ga 19: -0.36 1.15 -2.04; Ga 40: -1.03 -1.34 1.87; Zn 69: 1.90 -1.34 -1.25; Ga 28: -1.24 -1.98 -1.29; O 136: -1.94 1.67 -1.24; O 143: 0.40 -2.67 -0.93; O 83: -1.29 -0.63 -2.57; Zn 56: -3.02 0.34 -0.34; Zn 59: 1.78 -1.59 2.09; O 153: 0.80 3.07 0.77; O 130: 2.90 -1.47 0.50; O 93: 0.10 -2.80 1.93; O 126: 0.79 2.69 -2.07; O 84: 1.77 -0.82 -3.06; O 150: 3.56 1.44 0.19; O 107: 2.49 1.04 2.77; Ga 36: 0.93 0.93 3.72; Zn 63: -2.26 3.28 -0.30", "O": "atom 105", "is": "a hydroxyl's O", "neighbours_(and_how_many_O_each_metal_has)": "Ga at 1.93 Å (5 O), Zn at 2.08 Å (5 O), Zn at 2.16 Å (5 O); H at 0.973 Å", "from_the_defect_Å": 0.97, "in_the_perfect_film": "Ga at 1.82 Å (5 O), Zn at 1.90 Å (4 O), Zn at 1.94 Å (4 O)", "moved_from_there_Å": 0.22, "initial-state_shift_in_r²SCAN_eV": 0.78, "of_which_the_change_from_the_perfect_film_eV": 1.88, "absorption_in_the_perfect_film": {"cross-section_in_Mb_at_every_0.5_eV_from_528_eV": {"r²SCAN, whole hole": "0.00 0.00 0.00 0.00 0.00 0.01 0.03 0.07 0.17 0.33 0.53 0.70 0.78 0.81 0.84 0.86 0.79 0.80 0.85 0.86 0.96 1.07 0.93 0.68 0.56 0.51 0.49 0.53 0.55 0.54 0.44 0.34 0.28 0.26 0.24 0.23 0.26 0.30 0.33 0.32 0.34", "r²SCAN, half a hole": "0.00 0.00 0.00 0.00 0.01 0.02 0.05 0.11 0.19 0.31 0.43 0.55 0.64 0.73 0.81 0.85 0.84 0.86 0.84 0.88 1.11 1.34 1.20 0.94 0.77 0.67 0.66 0.71 0.80 0.75 0.57 0.42 0.36 0.32 0.30 0.30 0.33 0.36 0.35 0.35 0.39", "LAK, whole hole": "0.00 0.00 0.00 0.00 0.00 0.01 0.03 0.09 0.19 0.35 0.54 0.69 0.76 0.80 0.85 0.84 0.76 0.76 0.79 0.81 0.94 1.04 0.88 0.64 0.53 0.49 0.48 0.51 0.53 0.52 0.42 0.32 0.27 0.26 0.24 0.23 0.26 0.30 0.32 0.31 0.34"}, "peaks_in_eV_(and_Mb)": {"r²SCAN, whole hole": "535.3 (0.86), 538.5 (1.07), 542.2 (0.56)", "r²SCAN, half a hole": "538.5 (1.35), 542.1 (0.80)", "LAK, whole hole": "535.2 (0.86), 538.5 (1.04), 542.1 (0.54)"}, "edge_eV": {"r²SCAN, whole hole": 532.28, "r²SCAN, half a hole": 532.27, "LAK, whole hole": 532.2}, "mean_energy_eV": {"r²SCAN, whole hole": 538.66, "r²SCAN, half a hole": 539.1, "LAK, whole hole": 538.61}}, "absorption_with_the_defect": {"cross-section_in_Mb_at_every_0.5_eV_from_528_eV": {"r²SCAN, whole hole": "0.00 0.00 0.00 0.00 0.00 0.00 0.00 0.00 0.00 0.00 0.02 0.06 0.13 0.29 0.58 0.95 1.46 1.80 1.40 1.06 1.04 1.03 0.97 0.95 1.03 0.99 0.84 0.71 0.58 0.49 0.44 0.43 0.41 0.38 0.32 0.24 0.21 0.21 0.21 0.21 0.25", "r²SCAN, half a hole": "0.00 0.00 0.00 0.00 0.00 0.00 0.00 0.00 0.00 0.01 0.03 0.06 0.12 0.23 0.37 0.54 0.78 1.00 1.07 1.12 1.22 1.23 1.11 1.16 1.35 1.42 1.32 1.13 0.93 0.77 0.71 0.67 0.62 0.52 0.39 0.30 0.28 0.26 0.25 0.28 0.31", "LAK, whole hole": "0.00 0.00 0.00 0.00 0.00 0.00 0.00 0.00 0.00 0.00 0.02 0.06 0.13 0.28 0.55 0.94 1.48 1.84 1.42 1.04 1.01 0.99 0.92 0.88 0.97 0.98 0.86 0.73 0.58 0.47 0.41 0.41 0.41 0.38 0.32 0.25 0.21 0.21 0.21 0.21 0.24"}, "peaks_in_eV_(and_Mb)": {"r²SCAN, whole hole": "536.4 (1.80), 540.1 (1.04)", "r²SCAN, half a hole": "538.3 (1.25), 540.5 (1.42)", "LAK, whole hole": "536.4 (1.84), 540.3 (1.00)"}, "edge_eV": {"r²SCAN, whole hole": 534.39, "r²SCAN, half a hole": 534.58, "LAK, whole hole": 534.43}, "mean_energy_eV": {"r²SCAN, whole hole": 539.31, "r²SCAN, half a hole": 540.16, "LAK, whole hole": 539.3}}, "change_from_the_perfect_film_eV": {"edge": {"r²SCAN, whole hole": 2.11, "r²SCAN, half a hole": 2.31, "LAK, whole hole": 2.23}, "mean energy": {"r²SCAN, whole hole": 0.65, "r²SCAN, half a hole": 1.06, "LAK, whole hole": 0.69}}, "run_times": ["r²SCAN ground state, with core levels and field gradients, in VASP, 2 runs (168 to 169 atoms): 447 to 660 s each on 16 vCPUs (Intel Xeon).", "r²SCAN single point with a core hole, and its absorption at that density, in VASP, 2 runs (168 to 169 atoms): 1,902 to 2,416 s each on 16 vCPUs (AMD EPYC).", "r²SCAN single point with half a core hole, and its absorption at that density, in VASP, 2 runs (168 to 169 atoms): 1,931 to 2,007 s each on 16 vCPUs (AMD EPYC).", "LAK single point with a core hole, and its absorption at that density, in VASP, 2 runs (168 to 169 atoms): 2,085 to 2,161 s each on 16 vCPUs (AMD EPYC).", "LAK ground state, with core levels and field gradients, in VASP, 2 runs (168 to 169 atoms): 608 to 624 s each on 16 vCPUs (AMD EPYC)."]}